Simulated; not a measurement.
{"formula": "MgZnGeO4", "space_group": "Imma", "property": "refractive index and optical absorption", "method": {"name": "r²SCAN by independent particles, moved to HSE06's gap, without excitons, local fields, phonons or spin–orbit coupling", "program": "dft", "known_error": "In our tests on 54 crystals with direct gaps over 1.2 eV, it missed the refractive index measured below the gap by 3% on average, while Abbe numbers were about a quarter too high, and absorption near the edge was often only half the measured."}, "notes": ["The remaining notes are on the crystal's structure and ground state.", "The gap in r²SCAN is typically 20 to 30% too narrow, by our tests."], "caution": "The crystal's structure or ground state is in some doubt; see the notes after the results.", "values": {"refractive_index_at_long_wavelengths": 1.83, "electronic_permittivity": 3.36, "refractive_index_at_589_nm": 1.86, "refractive_index_at_589_nm_by_polarisation": {"along a": 1.85, "along b": 1.87, "along c": 1.86}, "birefringence_at_long_wavelengths": 0.016, "birefringence_at_589_nm": 0.018, "abbe_number": 44, "onset_of_direct_absorption_at_1_per_μm_eV": 4.83, "onset_above_band_gap_eV": 0.8, "onset_of_direct_absorption_at_10_per_μm_eV": 5.35, "direct_absorption_at_589_nm_per_μm": 0, "efficiency_of_an_ideal_solar_cell_0.5_μm_thick_by_direct_absorption_percent": 0.0}, "structure": {"cell": {"a": 5.835, "b": 5.892, "c": 8.286}, "sites": [["Mg", "4a", 0, 0, 0], ["Zn", "4c", 0.25, 0.25, 0.25], ["Ge", "4e", 0, 0.25, 0.6244], ["O", "8h", 0, 0.0044, 0.7501], ["O", "8i", 0.2493, 0.25, 0.998]], "relaxed_in": "r²SCAN", "starting_structure": "a calculated one from the Alexandria database"}, "ground_state": {"method": "r²SCAN", "program": "dft", "energy_above_hull_meV_per_atom": 33, "magnetic_order": "none"}, "notes_on_the_results": {"notes": ["Every transition is moved up by 1.25 eV, which makes the least direct gap 4.03 eV, as in HSE06. That is also its band gap.", "The transition across r²SCAN's least direct gap, at Γ, is forbidden or nearly so: its Kane energy 2|p|²/m is under 0.01 eV. The first transition at that point whose mean Kane energy is 1 eV or more lies 0.85 eV higher.", "Direct absorption that is under 1 per μm, but can still matter in a thick piece, begins at the least direct gap of 4.03 eV.", "Some polarisation reaches 1 per μm at 4.76 eV, and at 4.86 eV all of them do, a spread of 0.09 eV. By axis, it is first reached at 4.82 eV along a, 4.76 eV along b and 4.86 eV along c.", "Up to 11 eV, the mean ε₂, smoothed by 0.1 eV, has a peak of 2.0 at 7.2 eV.", "The onsets share the error of HSE06's gap. In our tests on crystals other than halides to which it gave 4 to 6 eV, HSE06 missed 14 measured band gaps by 0.4 eV on average, nearly always too narrow, and 28 edges of absorption by as much, either way.", "The remaining notes are on the crystal's structure and ground state.", "The crystal lies 33 meV per atom above another structure of this formula, one from OQMD in space group P4_122."]}, "run_times": {"this_property": ["HSE06 single point (14 atoms, 4×4×4 k-mesh): 11 s on 16 vCPUs (AMD EPYC).", "r²SCAN single point with independent-particle optics (14 atoms, 5×5×5 k-mesh, 95 bands, k·p interpolation between the k-points): 47 s on 4 vCPUs (AMD EPYC).", "r²SCAN single point with independent-particle optics (14 atoms, 5×5×5 k-mesh, 1 k-point for the optics, 21 empty bands): 15 s on 4 vCPUs (AMD EPYC).", "Together these used 7.1 vCPU-minutes."]}}